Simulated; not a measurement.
{"formula": "MgO", "space_group": "Fm-3m", "property": "sound speeds, the Debye temperature, and rough estimates of the thermal conductivity", "method": {"name": "Christoffel's equation for sound, starting from the crystal as relaxed in MS2", "program": "VASP 6.6.1", "run_in": "MS2", "by_quantity": ["Debye temperature, longitudinal speed of sound, transverse speed of sound: MS2, from the elastic constants"], "in_general": "The elastic constants, from strained cells in the ground state's own method, give the speeds and the Debye temperature. Cahill's model gives the conductivity of a glass, and Slack's formula a rough one for the crystal, with no scattering calculated and the anharmonicity guessed from Poisson's ratio. In our test on 51 measured crystals, with r²SCAN's elastic constants, Slack's was typically off by a factor of 2.6, either way. The ground state's own program gives the stresses. Our own scripts fit the elastic constants to them, and apply the published formulas."}, "structure": {"cell": {"a": 4.196}, "sites": [["Mg", "4a", 0, 0, 0], ["O", "4b", 0.5, 0.5, 0.5]], "relaxed_in": "MS2", "starting_structure": "a measured one from the Crystallography Open Database"}, "values": {"longitudinal_sound_speed_of_a_polycrystal_in_km/s": 9.76, "shear_sound_speed_of_a_polycrystal_in_km/s": 6.07, "Debye_mean_of_the_sound_speeds_in_km/s": 6.67, "highest_sound_speed_in_any_direction_in_km/s": 10.14, "lowest_sound_speed_in_any_direction_in_km/s": 5.46, "acoustic_impedance_of_a_polycrystal_in_MRayl": 35.4, "Debye_temperature_from_the_elastic_constants_in_K": 947, "least_lattice_thermal_conductivity_at_300_K_by_Cahill's_model_in_W/(m_K)": 1.73, "lattice_thermal_conductivity_at_300_K_by_Slack's_formula_in_W/(m_K)": 166.0}, "notes_on_the_results": {"notes": ["Sound, from the elastic constants by VASP's MS2: in a polycrystal 9.76 km/s lengthwise and 6.07 in shear, from a bulk modulus of 167 GPa, a shear modulus of 134 GPa and a density of 3.62 g/cm³. Its acoustic impedance is 35.4 MRayl.", "The three waves' speeds in km/s are 9.26, 6.52 and 6.52 along a. Over all directions they range from 5.46 to 10.14.", "Debye temperature: 947 K, from a mean speed of 6.67 km/s, which is over the single crystal's directions and weights the slowest waves most.", "Cahill's model gives 1.73 W/(m K) at 300 K for the conductivity that its lattice would have as a glass, which is roughly the least that it could have.", "Slack's formula gives 170 W/(m K) at 300 K, for 2 atoms in the primitive cell and a Grüneisen parameter of 1.23, which is only guessed from Poisson's ratio, 0.18. No scattering of phonons was calculated."]}, "run_times": {"this_calculation": ["The learned potential PET-OMat, finite-difference Hessian to precondition DFT's relaxation, 2 runs (2 atoms): 1 s each on 4 vCPUs (AMD EPYC).", "VASP, MS2 relaxation in a fixed cell for the elastic constants, 2 runs (2 atoms, 10×10×10 k-mesh, 1 step): 22 to 38 s each on 4 vCPUs (AMD EPYC).", "Together these used 4.1 vCPU-minutes."]}}